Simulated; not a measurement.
{"property": "hyperfine couplings of a paramagnetic defect, as ESR and ENDOR would see them", "host": "zinc-blende GaAs", "formula": "GaAs", "defect": "Ga on a site of As", "symbol": "Ga_As", "charge": -1, "spin_S": "1/2", "method": "Every coupling is calculated by DFT, and not measured, in the plane-wave PAW program VASP 6.6.1 (a patched build), with the tensors as in Szász, Hornos, Marsman and Gali (Phys. Rev. B 88, 075202). Each is under its method's name: the screened hybrid HSE06; DD-PBE0, an unscreened hybrid with a share of 1/ε∞ = 0.086 of exact exchange (with ε∞ from r²SCAN in our DFT code); the meta-GGA r²SCAN; or the GGA PBEsol. With less exact exchange a trapped carrier tends to spread further. The cell has 216 sites, on r²SCAN's lattice from our DFT code, with one mean-value k-point, a cutoff of 280 eV and the PAW files As_GW and Ga_GW. The starting structure and the spin came from an earlier search over sites, shapes and spins, in r²SCAN and HSE06 in our DFT code. HSE06 relaxed it at that spin, aiming at forces under 0.05 eV/Å. Each method was then made self-consistent at that one structure and spin, from HSE06's orbitals. To show the one k-point's error, which is probably smaller in the hybrids, PBEsol was also run on a 2×2×2 Monkhorst–Pack mesh. It leaves out the frozen core's polarisation at As and Ga. No quadrupole coupling is given for Ga, as the field gradient there depends too much on the PAW file or on spin–orbit coupling. The calculation is scalar-relativistic, with no spin–orbit coupling, and so has no g shift and no orbital term. It has no vibrations either. Nuclear spins, moments and abundances are from EasySpin's table, after Stone (IAEA INDC(NDS)-0658 and 0650).", "lab_check": "For nuclei other than transition-metal guests' own, the method passed its check against 73 measured couplings of 45 centres: HSE06's median error in a coupling's size was 7%, with 65 within 30%. DD-PBE0's was 7%, r²SCAN's 10% and PBEsol's 19%. HSE06's median error in 16 measured quadrupole couplings' sizes was 8%, and 58 of 71 centres had the point group of their source's model. Signs weren't checked, and many of the measured values were read from abstracts or from others' tables. Another 8 measured centres have no finished calculation.", "known_error": "In tests in HSE06 on a few centres, the largest coupling of the atom with the most spin changed by up to 7% in a cell twice as large (5 centres, in SiC, AlN, Si₃N₄ and HfO₂), by up to 3% with a higher cutoff and finer grids (9 centres), and by under 1% when relaxed further (10). In the first two of those tests, weaker couplings changed by up to 11% and 6%. All of those were at the Γ point. For five more centres in smaller cells of InGaZnO₄, In₂O₃ and ZnO, three of them at a mean-value point, the higher cutoff and finer grids changed none by over 4%. In narrower gaps the spin reaches further, and the errors are larger: for Se⁺ in Si, in PBEsol, 512 sites on a mesh changed the nearest Si's coupling by about 20%, and a weaker one by over a factor of two. Each PAW file was tested on a few small radicals or free ions, against all-electron X2C in PySCF in the same functional, with the coupling's operator by our own code. Each isotope below has VASP's error in a for the worst test with s-like spin, and for the worst with pure p or d spin, whose a comes from polarisation alone, where there was such a test. Those errors are percentages of the all-electron HSE06 value, and a positive one lies on the side away from zero. With p or d spin, much of r²SCAN's and PBEsol's difference from HSE06 in a is this error in the core's treatment, so b and the atoms' spins compare the functionals more fairly. The field gradients weren't tested in that way. Quadrupole couplings of B, Zn, Ga, Ge and In may be somewhat off. Searching 61 defects again, with three times the random moves, found a lower state at 7 of their 183 stable charges (4%).", "definitions": "Couplings are for H = S·A·I, with the state's whole spin S, and include the sign of the isotope's magnetic moment. The isotropic part a is the contact term. The axial part b is half of the dipolar principal value of largest size, so an axial tensor has a + 2b along its axis and a − b across it. At g = 2, 28.0 MHz splits a line by 1 mT. Vzz is the electric field gradient's principal value of largest size, and η is |Vxx − Vyy|/|Vzz|. In the methods other than HSE06, b and Vzz are from the principal values whose axes lie nearest to HSE06's. An atom's spin is the net spin, in electrons, of all the space that is nearer to it than to any other atom, so a vacancy's is shared among its neighbours. The parts by angular momentum are those within its PAW sphere, which misses much of a diffuse orbital and can take in some of a neighbour's. Places are in Å from the defect's middle. They and the axes are in the Cartesian frame of the primitive cell below. A small v is a vacancy.", "notes": ["In PBEsol on the mesh a level is partly filled, or a filled one lies above an empty one, so there the state isn't a gapped ground state at this spin."], "structure_in_HSE06": {"in_words": "One Ga lies on a 4-fold site of As, with 4 Ga at 2.38 to 2.55 Å.", "atoms_as_element_x_y_z_spin": ["Ga 0.00 0.00 0.00 0.23", "Ga 1.33 -1.45 1.33 0.02", "Ga 1.32 1.31 -1.50 0.02", "Ga -1.51 1.30 1.32 0.02", "Ga -1.49 -1.43 -1.49 0.23"]}, "spin_on_all_atoms_by_element": {"HSE06": {"As": 0.38, "Ga": 0.62}, "DD-PBE0": {"As": 0.42, "Ga": 0.58}, "r²SCAN": {"As": 0.41, "Ga": 0.59}, "PBEsol": {"As": 0.46, "Ga": 0.54}, "PBEsol on the mesh": {"As": 0.46, "Ga": 0.54}}, "isotopes": {"⁶⁹Ga": {"I": "3/2", "γ/2π_MHz/T": 10.248, "Q_barn": 0.171, "natural_abundance_percent": 60.108, "tests_on_radicals": {"with s-like spin": {"all_electron_a_in_HSE06_MHz": 1783, "VASP's_error_percent": {"HSE06": 1, "r²SCAN": -4, "PBEsol": 1}}, "with pure p spin": {"all_electron_a_in_HSE06_MHz": -310, "VASP's_error_percent": {"HSE06": 6, "r²SCAN": 39, "PBEsol": 2}}, "VASP's_error_in_b_in_HSE06_percent": 3}}, "⁷⁵As": {"I": "3/2", "γ/2π_MHz/T": 7.315, "Q_barn": 0.314, "natural_abundance_percent": 100.0, "tests_on_radicals": {"with s-like spin": {"all_electron_a_in_HSE06_MHz": 1127, "VASP's_error_percent": {"HSE06": 2, "r²SCAN": -3, "PBEsol": 3}}, "with pure p spin": {"all_electron_a_in_HSE06_MHz": -25.0, "VASP's_error_percent": {"HSE06": 43, "r²SCAN": 218, "PBEsol": -30}}, "VASP's_error_in_b_in_HSE06_percent": 1}}}, "about_the_shells": "No symmetry was imposed on the runs. The approximate point group has those of the crystal's operations that keep the nearby atoms within 0.07 Å (0.2 Å in a flexible network, if its bonds match), and the main spins and their couplings within 15%, in HSE06 or on a mesh if one was run. Spins and tensors are averaged over it, since the supercell and its k-point often have less symmetry than the defect. Where they split like nuclei by more than that, the group found is too low. A shell is the nuclei of one element that lie about as far from the defect's middle and whose principal values match within about 5% of the largest, by symmetry or by chance. Its values are their mean, and its place, neighbours and axis are those of one of them. Only the defect's own atoms, those with the most spin and the most strongly coupled are given, and none that lies nearly as close to the defect's image in the next cell. The values are for one frozen structure, whose spin can be gathered on fewer atoms than ESR finds. A real centre that hops or tunnels between like distortions shows their average, and one on another of the host's sites may differ.", "approximate_point_group": "C3v", "shells": [{"nucleus": "⁶⁹Ga", "count": 1, "role": "the defect's own and the one with the most spin in HSE06", "place_Å": "0.00 0.00 0.00", "neighbours": "4 Ga at 2.38 to 2.55 Å", "spin_on_each_atom": {"HSE06": 0.235, "DD-PBE0": 0.209, "r²SCAN": 0.218, "PBEsol": 0.182, "PBEsol on the mesh": 0.182}, "spin_in_its_sphere_in_HSE06": {"p": 0.197, "d": 0.012}, "isotropic_a_MHz": {"DD-PBE0": -41.0, "PBEsol": -5.65, "PBEsol on the mesh": -8.65}, "axial_b_MHz": {"HSE06": 70.3, "DD-PBE0": 61.6, "r²SCAN": 67.7, "PBEsol": 52.5, "PBEsol on the mesh": 44.3}, "principal_values_in_HSE06_MHz": [-135, -135, 76.2], "axis_of_b_in_HSE06": "0.58 0.58 0.58"}, {"nucleus": "⁶⁹Ga", "count": 1, "place_Å": "-1.49 -1.43 -1.49", "from_the_nearest_atom_with_the_most_spin_Å": 2.55, "neighbours": "3 As at 2.45 to 2.46 Å and 1 Ga at 2.55 Å", "spin_on_each_atom": {"HSE06": 0.233, "DD-PBE0": 0.199, "r²SCAN": 0.211, "PBEsol": 0.17, "PBEsol on the mesh": 0.154}, "spin_in_its_sphere_in_HSE06": {"s": 0.038, "p": 0.167, "d": 0.011}, "isotropic_a_MHz": {"HSE06": 536, "DD-PBE0": 461, "r²SCAN": 453, "PBEsol": 416, "PBEsol on the mesh": 369}, "axial_b_MHz": {"HSE06": 70.1, "DD-PBE0": 59.4, "r²SCAN": 66.2, "PBEsol": 49.3, "PBEsol on the mesh": 44.3}, "principal_values_in_HSE06_MHz": [677, 466, 466], "axis_of_b_in_HSE06": "0.58 0.58 0.58"}, {"nucleus": "⁷⁵As", "count": 3, "place_Å": "-2.90 -0.01 -2.90", "from_the_nearest_atom_with_the_most_spin_Å": 4.1, "neighbours": "4 Ga at 2.45 to 2.46 Å", "spin_on_each_atom": {"HSE06": 0.046, "DD-PBE0": 0.044, "r²SCAN": 0.044, "PBEsol": 0.042, "PBEsol on the mesh": 0.038}, "spin_in_its_sphere_in_HSE06": {"s": 0.002, "p": 0.023, "d": 0.001}, "isotropic_a_MHz": {"HSE06": 37.3, "DD-PBE0": 31.7, "r²SCAN": 43.1, "PBEsol": 30.7, "PBEsol on the mesh": 29.1}, "axial_b_MHz": {"HSE06": 16.7, "DD-PBE0": 16.1, "r²SCAN": 16.6, "PBEsol": 15.1, "PBEsol on the mesh": 13.1}, "principal_values_in_HSE06_MHz": [70.8, 22.1, 19.1], "axis_of_b_in_HSE06": "0.70 -0.16 0.70", "quadrupole_coupling_eQVzz/h_MHz": {"HSE06": 15.5, "DD-PBE0": 15.6, "r²SCAN": 15.3, "PBEsol": 15.1, "PBEsol on the mesh": 15.7}, "η_in_HSE06": 0.31}, {"nucleus": "⁷⁵As", "count": 3, "place_Å": "2.79 -0.06 2.79", "from_the_nearest_atom_with_the_most_spin_Å": 3.95, "neighbours": "4 Ga at 2.44 to 2.48 Å", "spin_on_each_atom": {"HSE06": 0.035, "DD-PBE0": 0.036, "r²SCAN": 0.037, "PBEsol": 0.036, "PBEsol on the mesh": 0.032}, "spin_in_its_sphere_in_HSE06": {"s": 0.002, "p": 0.019}, "isotropic_a_MHz": {"HSE06": 39.3, "DD-PBE0": 32.7, "r²SCAN": 43.2, "PBEsol": 31.0, "PBEsol on the mesh": 30.4}, "axial_b_MHz": {"HSE06": 13.1, "DD-PBE0": 13.4, "r²SCAN": 13.9, "PBEsol": 13.3, "PBEsol on the mesh": 11.4}, "principal_values_in_HSE06_MHz": [65.5, 26.6, 25.7], "axis_of_b_in_HSE06": "0.64 0.42 0.64", "quadrupole_coupling_eQVzz/h_MHz": {"HSE06": -16.6, "DD-PBE0": -15.6, "r²SCAN": -15.9, "PBEsol": -14.6, "PBEsol on the mesh": -13.1}, "η_in_HSE06": 0.36}, {"nucleus": "⁶⁹Ga", "count": 3, "place_Å": "-4.29 -4.28 -1.45", "from_the_nearest_atom_with_the_most_spin_Å": 6.23, "neighbours": "4 As at 2.46 Å", "spin_on_each_atom": {"HSE06": 0.018, "DD-PBE0": 0.018, "r²SCAN": 0.018, "PBEsol": 0.018, "PBEsol on the mesh": 0.016}, "spin_in_its_sphere_in_HSE06": {"s": 0.003, "p": 0.012, "d": 0.003}, "isotropic_a_MHz": {"HSE06": 37.8, "DD-PBE0": 35.5, "r²SCAN": 37.4, "PBEsol": 35.6, "PBEsol on the mesh": 36.8}, "axial_b_MHz": {"HSE06": 5.9, "DD-PBE0": 5.73, "r²SCAN": 6.12, "PBEsol": 5.37, "PBEsol on the mesh": 4.7}, "principal_values_in_HSE06_MHz": [49.7, 32.3, 31.6], "axis_of_b_in_HSE06": "0.55 0.55 0.63"}, {"nucleus": "⁶⁹Ga", "count": 3, "caution": "Some of these results are doubtful; see the notes after them.", "place_Å": "1.32 1.31 -1.50", "from_the_nearest_atom_with_the_most_spin_Å": 2.39, "neighbours": "1 Ga at 2.39 Å and 3 As at 2.46 to 2.50 Å", "spin_on_each_atom": {"HSE06": 0.022, "DD-PBE0": 0.022, "r²SCAN": 0.02, "PBEsol": 0.021, "PBEsol on the mesh": 0.026}, "spin_in_its_sphere_in_HSE06": {"s": 0.002, "p": 0.011, "d": 0.006}, "isotropic_a_MHz": {"HSE06": 23.1, "DD-PBE0": 22.9, "r²SCAN": 31.7, "PBEsol": 24.4, "PBEsol on the mesh": 38.5}, "axial_b_MHz": {"HSE06": 6.6, "DD-PBE0": 5.92, "r²SCAN": 6.39, "PBEsol": 5.17, "PBEsol on the mesh": 6.9}, "principal_values_in_HSE06_MHz": [36.3, 18.1, 15.0], "axis_of_b_in_HSE06": "-0.50 -0.50 0.71", "notes_on_the_results": {"caution": ["Between the one k-point and the mesh, PBEsol differs by over a third in this shell's largest hyperfine coupling, so every method is rough there."]}}, {"nucleus": "⁷⁵As", "count": 3, "place_Å": "-5.72 -0.03 -5.72", "from_the_nearest_atom_with_the_most_spin_Å": 8.09, "neighbours": "4 Ga at 2.45 to 2.46 Å", "spin_on_each_atom": {"HSE06": 0.015, "DD-PBE0": 0.016, "r²SCAN": 0.016, "PBEsol": 0.016, "PBEsol on the mesh": 0.014}, "spin_in_its_sphere_in_HSE06": {"s": 0.001, "p": 0.008}, "isotropic_a_MHz": {"HSE06": 13.3, "DD-PBE0": 11.3, "r²SCAN": 15.3, "PBEsol": 11.5, "PBEsol on the mesh": 12.8}, "axial_b_MHz": {"HSE06": 5.76, "DD-PBE0": 6.06, "r²SCAN": 6.18, "PBEsol": 6.14, "PBEsol on the mesh": 5.03}, "principal_values_in_HSE06_MHz": [24.8, 7.74, 7.25], "axis_of_b_in_HSE06": "0.67 -0.32 0.67", "quadrupole_coupling_eQVzz/h_MHz": {"HSE06": 2.96, "DD-PBE0": 2.74, "r²SCAN": 2.75, "PBEsol": 2.3, "PBEsol on the mesh": 2.64}, "η_in_HSE06": 0.6}, {"nucleus": "⁷⁵As", "count": 3, "caution": "Some of these results are doubtful; see the notes after them.", "place_Å": "5.63 -0.04 5.63", "from_the_nearest_atom_with_the_most_spin_Å": 7.96, "neighbours": "4 Ga at 2.45 Å", "spin_on_each_atom": {"HSE06": 0.008, "DD-PBE0": 0.009, "r²SCAN": 0.009, "PBEsol": 0.01, "PBEsol on the mesh": 0.008}, "spin_in_its_sphere_in_HSE06": {"p": 0.004}, "isotropic_a_MHz": {"HSE06": 4.97, "DD-PBE0": 4.0, "r²SCAN": 6.99, "PBEsol": 4.17, "PBEsol on the mesh": 6.28}, "axial_b_MHz": {"HSE06": 3.0, "DD-PBE0": 3.5, "r²SCAN": 3.5, "PBEsol": 3.92, "PBEsol on the mesh": 3.06}, "principal_values_in_HSE06_MHz": [11.0, 1.98, 1.95], "axis_of_b_in_HSE06": "0.69 0.19 0.69", "quadrupole_coupling_eQVzz/h_MHz": {"HSE06": -6.18, "DD-PBE0": -6.44, "r²SCAN": -6.23, "PBEsol": -6.59, "PBEsol on the mesh": -4.2}, "η_in_HSE06": 0.46, "notes_on_the_results": {"caution": ["Between the one k-point and the mesh, PBEsol differs by over a third in this shell's quadrupole coupling, so every method is rough there."]}}], "agreement_between_methods": {"about": "Each is against HSE06. The overlap is 1 − Σ|s − s′|/Σ(|s| + |s′|) over all atoms, and is 1 where their spins are the same. The counts and the mean are over the shells above that have a principal value of 5 MHz or more in HSE06, and the mean is of the changes' sizes, in the principal value whose axis lies nearest to that of HSE06's largest.", "DD-PBE0": {"overlap_of_the_atoms'_spins": 0.94, "shells_with_the_same_sign_of_a": "8 of 8", "same_strongest_shell": true, "mean_change_in_the_largest_principal_value_percent": 9}, "r²SCAN": {"overlap_of_the_atoms'_spins": 0.95, "shells_with_the_same_sign_of_a": "8 of 8", "same_strongest_shell": true, "mean_change_in_the_largest_principal_value_percent": 14}, "PBEsol": {"overlap_of_the_atoms'_spins": 0.87, "shells_with_the_same_sign_of_a": "8 of 8", "same_strongest_shell": true, "mean_change_in_the_largest_principal_value_percent": 16}}, "host_crystal": {"space_group": "F-43m", "primitive_cell_Å": ["2.8340 -2.8341 0.0000", "-2.8340 0.0000 -2.8340", "2.8340 2.8341 0.0000"], "supercell_matrix": [[3, 6, 3], [3, 0, 3], [3, 0, -3]], "nearest_image_Å": 17}, "run_times": ["a rough start in PBEsol or PBEsol+U, an HSE06 relaxation, and the couplings in HSE06 and then in the three other methods, and in PBEsol on a mesh, in VASP (216 atoms): 5,084 s on 32 vCPUs (Intel Xeon)."]}